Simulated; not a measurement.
{"film": "amorphous In–Ga oxide (In:Ga = 1:2)", "defect": "one added H", "method": "Plane-wave PAW DFT in VASP 6.6.1, with the potentials In_d, Ga_d_GW, Zn, O and H, at 450 eV, in a periodic amorphous cell of about 72 metal atoms, made self-consistent at the one k-point (¼, ¼, ¼). Each run begins with a rough one in PBEsol, which in a charged cell gives a BRMIX warning, as it starts from neutral atoms. Every run is a single point at a structure that r²SCAN relaxed in our DFT code, in a cell that a learned potential had quenched. A defect's structure is a minimum from a search about one site. It needn't be the lowest there, nor its charge the stable one. The cell has one defect for about 100 O, and a uniform background cancels any charge. Its O are matched to the perfect film's by the least movement, which also names any vacant site, and a distance from the defect is from the nearest of that site and its H. r²SCAN and LAK are meta-GGAs, and HSE06 is a screened hybrid. A shift is a core electron's binding energy, as XPS sees it, less its element's mean in the perfect cell. An initial-state shift has no hole, and is that of the depth of r²SCAN's 1s level, for the metals too. A shift with the hole comes from the cost in total energy of taking an electron from one atom's O 1s, In 3d, Ga 2p or Zn 2p shell and out of the cell, while the valence electrons relax, without spin, and the atoms and the other core electrons are held. That cost less the 1s level's depth is set against its mean over eight O, or two atoms of that metal, drawn at random from the perfect cell, and the difference is added to the initial-state shift. A defect's cell is aligned with the perfect one on the levels of the half of the atoms that lie furthest from the defect. The atoms described are any hydroxyl's O, the nearest metal to any H on metal and, where electrons are trapped, the nearby metal or pair of metals whose spheres gain most s electrons in r²SCAN. Beside an H, those must also match the metals that hold the electrons in our DFT code. If that leaves no O or no metal, the most changed one is added, which is that within 4 Å whose 1s level the defect moves most, up or down. In, Ga and Zn count as bonded to O within 2.65, 2.35 and 2.5 Å, and to H within 2.45, 2.2 and 2.25, and H to O within 1.3.", "film's_making": "The film is modelled by 8 cubic, periodic and stoichiometric cells of 180 atoms, with no surface and no hydrogen of their own. A learned potential cooled each from a melt, at 10 K/ps from 1,900 to 700 K, at no pressure. r²SCAN relaxed the cells to zero pressure, though a cube keeps a shear stress of about 1 GPa, and aged them: it put a vacancy (neutral, and +2) or a proton at each O, or a hydride beside each metal atom, relaxed, undid that and relaxed again, and kept any form that was over 0.04 eV lower with no O–O or metal–metal bond. A wider search can still find lower ones. A sputtered or ALD film isn't made so, and its structure may differ.", "known_errors": "An initial-state shift can have the wrong sign beside a defect: in our first 450 or so defects, r²SCAN's hole added 0.4 to 1.0 eV at a hydroxyl, and took 0.3 to 1.0 eV from a metal with trapped electrons, 0.2 ± 0.1 from a hydride's metal and 0.1 ± 0.2 from an O beside a vacancy. Beside a charged defect that was alone, with no free carriers, the shifts would be roughly 0.2 eV higher for each positive charge and lower for each negative one, which can be 100% of them, and that isn't added. The few drawn atoms leave the zero of the shifts with a hole unsure by about 0.04 eV, or 8% of a shift of 0.5 eV. In five defects' cells, a cutoff of 600 eV or four k-points moved r²SCAN's shifts by at most 0.01 eV, or 2% of their mean size. Between gases, such shifts were within about 5% of those of PySCF with all electrons, though each metal had only two or three gases. No larger cell was tried, and no second code has repeated a film.", "lab_check": "Against hydroxyls' measured O 1s shifts in eight crystalline hydroxides and oxyhydroxides, r²SCAN's were 14% (0.16 eV) off on average, mostly too small, which passes our bar of 25%. LAK's and HSE06's were 12% off. In amorphous InGaZnO₄, ZnGa₂O₄ and ZnAl₂O₄, seven separations of O 1s from a metal's line, less the same in that metal's own oxide, were 92% (0.23 eV) off in r²SCAN, which misses that bar, though the sources themselves scatter by 0.1 to 0.3 eV. The shifts of metal–metal bonds in GaSe and InSe had the right sign and were 33% too small, but are too few for a test. No shift at a vacancy or a hydride was checked.", "series": "XPS shifts: added H atoms in amorphous In–Ga oxide (In:Ga = 1:2)", "cell": {"name": "cell 6, site 92", "atoms_with_no_defect": "In24 Ga48 O108", "side_Å": 13.07, "film's_density_g/cm³": 5.82}, "charge": "−1", "hydrogen_is": "a hydroxyl", "atoms_within_4_Å_of_the_defect_or_described_below,_by_their_numbers_in_this_cell,_xyz_in_Å": "H 180: 0.00 0.00 0.00; O 92: 0.16 0.79 -0.65; O 175: -0.21 -1.11 0.92; In 18: 1.42 -0.30 2.04; In 19: -0.95 -0.15 -2.33; Ga 25: 2.11 0.58 -1.28; O 119: -1.66 1.36 1.43; Ga 36: -0.81 2.46 0.13; In 4: -2.31 -0.63 1.10; O 176: -2.53 -0.17 -1.03; O 144: 2.67 0.66 0.60; O 140: 2.25 -1.37 -1.19; In 8: 0.58 -2.90 0.09; O 154: -0.23 -2.19 -2.00; O 117: 1.07 0.30 -3.04; O 95: 1.13 1.49 3.09; O 103: 2.21 -2.55 1.42; O 122: 2.39 2.52 -1.44; O 147: -2.28 2.88 -0.94; Ga 32: 0.97 3.65 -1.09; In 3: 1.50 -1.81 -3.22; O 126: -1.27 1.72 -3.36", "about_this_form": ["Its H is bonded as at charge +1, and metals nearby trap the two further electrons. Except in Ga-rich films with no In, such forms nearly always lie over their site's form at +1 in HSE06, even with the Fermi level at the conduction edge."], "atoms": [{"line": "O 1s of atom 92", "is": "a hydroxyl's O", "neighbours_(and_how_many_O_each_metal_has)": "Ga at 2.06 Å (6 O), Ga at 2.08 Å (4 O), In at 2.23 Å (6 O); H at 1.034 Å", "from_the_defect_Å": 1.03, "in_the_perfect_film": "Ga at 1.79 Å (4 O), Ga at 1.83 Å (4 O)", "moved_from_there_Å": 1.3, "initial-state_shift_in_r²SCAN_eV": 0.18, "of_which_the_change_from_the_perfect_film_eV": 0.53, "shift_with_the_hole_eV": {"r²SCAN": 0.3, "LAK": 0.35, "HSE06": 0.25}}, {"line": "Ga 2p of atom 32", "is": "a metal with a share of the trapped electrons", "neighbours": "O at 1.85, 1.92 and 2.00 Å; nearest metal Ga at 2.46 Å", "from_the_defect_Å": 3.93, "in_the_perfect_film": "O at 1.81, 1.83, 1.86 and 1.92 Å; nearest metal Ga at 3.06 Å", "moved_from_there_Å": 0.3, "s_electrons_gained_in_r²SCAN": 0.14, "initial-state_shift_in_r²SCAN_eV": -0.1, "of_which_the_change_from_the_perfect_film_eV": -0.24, "shift_with_the_hole_eV": {"r²SCAN": -0.57, "LAK": -0.6, "HSE06": -0.61}}], "other_atoms_within_4_Å": {"columns": "the atom (and its neighbours), its distance from the defect in Å, its initial-state shift in r²SCAN, and the change in that from the perfect film, in eV", "rows": ["O 175 (In3) 1.45 -0.25 0.17", "In 18 (6 O) 2.51 -0.18 0.04", "In 19 (6 O, was 5 O) 2.52 -0.10 -0.52", "Ga 25 (6 O, was 5 O) 2.54 -0.30 -0.21", "O 119 (InGa2) 2.58 -0.36 -0.38", "Ga 36 (4 O) 2.59 -0.08 0.32", "In 4 (6 O) 2.64 -0.51 0.08", "O 176 (In2Ga) 2.74 -0.28 -0.30", "O 144 (InGa2) 2.81 -0.04 -0.10", "O 140 (In3Ga, was In2Ga) 2.89 -0.54 0.09", "In 8 (6 O, was 5 O) 2.96 0.36 0.05", "O 154 (In4) 2.97 -0.04 -0.14", "O 117 (In3Ga) 3.24 0.01 -0.57", "O 95 (In2Ga) 3.61 -0.18 -0.01", "O 103 (In4) 3.66 -0.22 0.03", "O 122 (Ga3) 3.76 -0.26 -0.07", "O 147 (In2Ga) 3.79 -0.53 -0.19", "In 3 (6 O) 3.98 -0.28 -0.07", "O 126 (In3Ga) 3.99 -0.27 -0.13"]}, "initial-state_shifts_in_r²SCAN_of_the_cell's_107_O_other_than_a_hydroxyl's": {"mean_change_from_the_perfect_film_of_the_12_within_4_Å_eV": -0.13, "greatest_eV": {"here": 0.96, "at_the_same_sites_in_the_perfect_film": 0.96}, "number_over_+0.8_eV": {"here": 1, "at_the_same_sites_in_the_perfect_film": 2}}, "rough_addition_to_the_shifts_beside_the_defect_if_it_were_alone,_with_no_background_or_free_carriers,_as_a_point_charge_in_the_film's_calculated_static_permittivity_eV": -0.2, "mean_seconds_for_one_hole_on_16_vCPUs,_with_the_last_two_starting_from_r²SCAN's_orbitals": {"the start in PBEsol": 276, "r²SCAN": 440, "LAK": 652, "HSE06": 3318}, "run_times": ["r²SCAN ground state, with core levels and field gradients, in VASP, 2 runs (180 to 181 atoms): 465 to 742 s each on 16 vCPUs (AMD EPYC, Intel Xeon).", "single points with a core hole in r²SCAN, then LAK, then HSE06, in VASP, 2 runs (181 atoms): 4,580 to 4,793 s each on 16 vCPUs (AMD EPYC).", "LAK ground state, with core levels and field gradients, in VASP (181 atoms): 907 s on 16 vCPUs (AMD EPYC).", "HSE06 ground state, with core levels and field gradients, in VASP (181 atoms): 3,828 s on 16 vCPUs (Intel Xeon)."]}